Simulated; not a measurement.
{"formula": "C16H18Cl2N2Pd", "space_group": "P-1", "property": "orbital make-up of the electronic states", "method": {"name": "r²SCAN+rVV10, with Löwdin's projections of the states", "program": "our DFT code", "known_error": "In our tests on 61 crystals, our DFT code and VASP agreed within 0.05 eV on a centre and 1 point on a share nine times in ten, but another choice of orbitals often changes a share by 10 to 60% of itself, and typically moves a centre by 0.1 eV, or by 0.3 for an early metal's d and 0.7 for a metal's p."}, "notes": ["Our DFT code projects the states on free atoms' orbitals, made orthogonal by Löwdin's method, and our own script averages over energy, so counts and shares are approximate.", "A shell's centre is the mean energy of the middle 80% of its filled states, over all its element's atoms, and its marks are the means around their 10% and 90% points. Its count includes its share of the bonds, so a formally empty shell has one too.", "What a shell has below the lowest energy that is counted, as in the 2s bands of N, O and F, is left out, so its count can be short.", "Energies are from the valence-band top, and states are counted down to −12 eV. A shell may have gaps between its marks, so its centre is a mean and needn't be a level. Weight in a distant band can pull a mark far out, and the centre too.", "The shares of the highest filled and the lowest empty state are means over any states that are degenerate with them. Those within 0.3 eV can differ, since a flatter band nearby can outweigh that state.", "The rest of the states lies in shells that aren't named, such as most elements' outer s, or in no orbital, as between the atoms. Most metals' empty p shells aren't projected on, so their neighbours' counts and shares take in part of that weight.", "The remaining notes are on the crystal's structure and ground state.", "In a crystal of molecules, the gap in r²SCAN+rVV10 was typically 35 to 45% narrower than by G₀W₀ in our tests."], "structure": {"cell": {"a": 8.554, "b": 9.391, "c": 10.313, "alpha": 75.46, "beta": 77.09, "gamma": 82.33}, "sites": [["N", "2i", 0.188, 0.1299, 0.3586], ["N", "2i", 0.3126, 0.1371, 0.5646], ["H", "2i", 0.0419, 0.0216, 0.2886], ["H", "2i", 0.0798, 0.6115, 0.6972], ["H", "2i", 0.0676, 0.2054, 0.1947], ["H", "2i", 0.1185, 0.3937, 0.8841], ["H", "2i", 0.0924, 0.9366, 0.0843], ["H", "2i", 0.1313, 0.1126, -0.0236], ["H", "2i", 0.1184, 0.7336, 0.969], ["H", "2i", 0.2732, 0.96, -0.0377], ["H", "2i", 0.2547, 0.5056, 0.4514], ["H", "2i", 0.3212, 0.9459, 0.1949], ["H", "2i", 0.3311, 0.264, 0.0231], ["H", "2i", 0.3806, 0.5006, 0.6465], ["H", "2i", 0.3891, 0.6516, 0.0181], ["H", "2i", 0.4159, 0.0247, 0.7261], ["H", "2i", 0.4278, 0.4358, 0.2076], ["H", "2i", 0.4746, 0.2539, 0.782], ["H", "2i", 0.4483, 0.1834, 0.1482], ["H", "2i", 0.4801, 0.1188, -0.0029], ["Pd", "2i", 0.2513, 0.9637, 0.509], ["C", "2i", 0.0013, 0.5699, 0.136], ["C", "2i", 0.022, 0.4477, 0.2411], ["C", "2i", 0.1291, 0.1043, 0.2453], ["C", "2i", 0.1331, 0.6421, 0.0546], ["C", "2i", 0.1859, 1.0119, 0.0349], ["C", "2i", 0.1763, 0.3982, 0.2656], ["C", "2i", 0.2066, 0.2614, 0.3684], ["C", "2i", 0.2638, 0.0478, 0.1405], ["C", "2i", 0.272, 0.2696, 0.4848], ["C", "2i", 0.2932, 0.4013, 0.5136], ["C", "2i", 0.2863, 0.5953, 0.0815], ["C", "2i", 0.3081, 0.4748, 0.1877], ["C", "2i", 0.3642, 0.3978, 0.623], ["C", "2i", 0.3839, 0.1336, 0.668], ["C", "2i", 0.3879, 0.1598, 0.074], ["C", "2i", 0.4134, 0.2622, 0.699], ["Cl", "2i", 0.1684, 0.7803, 0.4341], ["Cl", "2i", 0.3283, 0.7893, 0.6913]], "relaxed_in": "r²SCAN+rVV10", "starting_structure": "a measured one from the Crystallography Open Database"}, "values": {"filled_shells": {"N 2p": {"electrons_per_atom": 3.4, "centre_eV": -5.12, "lower_mark_eV": -9.5, "upper_mark_eV": -1.6}, "H 1s": {"electrons_per_atom": 0.7, "centre_eV": -5.2, "lower_mark_eV": -9.4, "upper_mark_eV": -2.6}, "Pd 4d": {"electrons_per_atom": 8.7, "centre_eV": -1.51, "lower_mark_eV": -4.5, "upper_mark_eV": -0.1}, "C 2p": {"electrons_per_atom": 2.9, "centre_eV": -4.79, "lower_mark_eV": -9.3, "upper_mark_eV": -1.4}, "Cl 3p": {"electrons_per_atom": 5.5, "centre_eV": -1.49, "lower_mark_eV": -3.3, "upper_mark_eV": -0.2}}, "shares_within_0.3_eV_of_the_valence_band_top_percent": {"Pd 4d": 50, "Cl 3p": 33, "C 2p": 10, "N 2p": 3, "the rest": 4}, "shares_within_0.3_eV_of_the_conduction_band_bottom_percent": {"C 2p": 55, "N 2p": 33, "Pd 4d": 5, "Cl 3p": 2, "H 1s": 1, "the rest": 5}, "shares_of_the_highest_filled_state_percent": {"Cl 3p": 42, "Pd 4d": 42, "C 2p": 10, "N 2p": 5, "the rest": 1}, "shares_of_the_lowest_empty_state_percent": {"C 2p": 57, "N 2p": 32, "Pd 4d": 4, "H 1s": 1, "the rest": 5}}, "ground_state": {"method": "r²SCAN+rVV10", "program": "our DFT code", "energy_above_hull_meV_per_atom": 185, "magnetic_order": "none"}, "notes_on_the_results": {"notes": ["The remaining notes are on the crystal's structure and ground state.", "Its volume ends 7% smaller and its cell's c ends 6% shorter than in the measured structure from which it began. The calculation leaves out thermal and zero-point expansion."]}, "run_times": {"this_property": ["Our DFT code, r²SCAN+rVV10 single point with density of states (78 atoms, 3×3×3 k-mesh, 252-point k-mesh for the density of states): 7.2 min on 16 vCPUs (Intel Xeon)."]}}